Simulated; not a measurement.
{"material": "HfGa₃ on c-BN(001)", "family": "contacts to nitride semiconductors", "design": {"semiconductor": "c-BN", "face": "(001)", "contact": "HfGa3"}, "name": "HfGa₃ on c-BN(001)", "semiconductor": "c-BN", "semiconductor_face": "(001)", "contact": "HfGa3", "contact_structure": "relaxed from COD 1522705", "contact_space_group": "I4/mmm", "spin": "none, so any magnetic order is left out", "terminating_element": null, "segregated_element": null, "method": "Periodic cells of alternating semiconductor and contact, each with two interfaces and its own orientation of the contact, which takes the strain. The learned potential PET-MAD chose each cell's endings and arrangement. Our DFT code then relaxed all but the semiconductor's middle in r²SCAN (PAW, 480 eV). A barrier joins r²SCAN's Fermi level to the bulk's HSE06 band edges through the electrostatic potential in that middle, with spin–orbit coupling in the valence edge. It and the interface energy are means of the cell's two interfaces. The interface energy is against the bulk semiconductor and the strained contact, whose strain energy is the learned potential's, at the chemical potentials given, which are in the middle of any range that is left free, and against the pure element for any added atoms. That with no reservoir has each cell at the potentials that favour it least, of those that the two crystals allow. A relaxation has settled once its forces are under 0.12 eV/Å and the next step promises under 0.03 eV, or once they are under 0.35 eV/Å and two steps have gained under 0.03 eV.", "check_against_measurements": {"summary": "This method failed its comparison with measurements on such contacts. Against published electron barriers of 13 contacts on GaN and AlN, it was 1.16 eV off (root mean square), though studies of n-type and p-type layers differ by more than that among themselves. Within one study, the difference between two contacts was 1.00 eV off, which is worse than the 0.42 eV of predicting none. AlGaN₂, BN, most compounds and interface energies are unchecked. That comparison came before the search was made to favour stoichiometric faces, and a rerun of most of its cases was still worse than predicting none. The calculated gaps of GaN and AlN are 3.15 and 5.61 eV, against a measured 3.43 (Liu et al., MRS Proceedings) and 6.02 (Physical Review B 82, 075208, 2010). So these values are this method's, and aren't known to be a real contact's.", "properties": {}}, "notes": ["every interface is clean and at 0 K; the search lets the outer 3 to 4 Å of each crystal mix, which for a reactive metal can take up most or all of the contact, as that may be only 11 Å thick", "the search is short and can miss the lowest arrangement, and the barriers have no image lowering or band bending", "the k-mesh is shifted to leave out the zone's centre, so states at a band's very edge aren't sampled; a negative barrier means that the Fermi level lies in the band, and its size is rough", "VASP supplied the band edges' small steps from the k-mesh to the true extrema, and the spin–orbit shift", "in choosing the cells, any more or less N than a stoichiometric face has was priced at whichever end of the semiconductor's range of chemical potentials favours it least"], "caution": "Some of these results are doubtful; see the notes after them.", "electron_barrier_eV": 2.77, "hole_barrier_eV": 3.01, "hse06_band_gap_eV": 5.78, "interface_energy_J_per_m2": 3.62, "interface_energy_with_no_reservoir_J_per_m2": 4.18, "values_are": "means over the cells", "cells_without_a_result": 0, "barrier_standard_error_eV": 0.26, "barrier_standard_error_is": "from the difference between a cell's two interfaces", "chemical_potentials_against_the_elements_eV": {"B": -1.32, "N": -1.32, "Hf": -0.82, "Ga": -0.28}, "cells": [{"contact_face": "(001)", "contact_strains_percent": [4.7, 4.7], "area_angstrom2": 32.6, "formula": "B45Ga18Hf8N47", "electron_barrier_eV": 2.77, "hole_barrier_eV": 3.01, "interface_energy_J_per_m2": 3.22, "rough_electron_barriers_at_the_semiconductors_upper_and_lower_faces_from_the_field_in_its_middle_eV": [2.96, 2.58], "k_mesh": [6, 6, 1], "largest_force_eV_per_angstrom": 0.34, "relaxation_settled": true, "thickest_mixed_layer_angstrom": 0.0, "contact_atoms": 26, "contact_atoms_over_3.6_angstrom_from_the_semiconductors": 18, "structure_from_the_learned_potential": {"lattice_angstrom": [[2.555, 5.11, 0.0], [-5.11, 2.555, 0.0], [-1.496, -0.507, 31.997]], "species": ["Ga", "Ga", "Ga", "Ga", "Ga", "Hf", "Hf", "N", "N", "N", "N", "B", "B", "B", "B", "B", "N", "N", "N", "N", "N", "B", "B", "B", "B", "B", "N", "N", "N", "N", "N", "B", "B", "B", "B", "B", "N", "N", "N", "N", "N", "B", "B", "B", "B", "B", "N", "N", "N", "N", "N", "B", "B", "B", "B", "B", "N", "N", "N", "N", "N", "B", "B", "B", "B", "B", "N", "N", "N", "N", "N", "B", "B", "B", "B", "B", "N", "N", "N", "N", "N", "B", "B", "B", "B", "B", "N", "N", "N", "N", "N", "B", "B", "B", "B", "B", "N", "N", "N", "Hf", "Hf", "Ga", "Ga", "Ga", "Ga", "Ga", "Hf", "Hf", "Ga", "Ga", "Ga", "Ga", "Ga", "Ga", "Hf", "Hf", "Ga", "Ga"], "cartesian_positions_angstrom": [[-1.204, 3.817, -11.883], [-3.744, 5.078, -11.807], [-2.505, 7.69, -11.678], [-2.355, 1.27, -11.69], [-1.484, 6.205, -9.697], [0.394, 3.849, -9.479], [-2.802, 3.678, -9.5], [-1.248, 2.813, -8.22], [-3.815, 2.421, -8.135], [1.229, 5.129, -8.113], [-3.809, 5.054, -8.108], [-2.552, 7.656, -7.331], [-2.537, 2.529, -7.294], [-0.044, 2.558, -7.278], [0.291, 5.13, -7.049], [-2.849, 5.104, -7.044], [-0.016, 1.278, -6.35], [-2.558, 6.367, -6.324], [-2.536, 1.279, -6.319], [-2.562, 3.834, -6.32], [0.001, 3.855, -6.299], [-1.28, 6.38, -5.41], [-1.283, 3.848, -5.401], [-3.859, 3.819, -5.407], [-1.249, 1.289, -5.396], [1.276, 3.828, -5.359], [-3.838, 2.549, -4.522], [-1.271, 2.561, -4.516], [-1.278, 5.115, -4.508], [1.269, 2.543, -4.506], [1.288, 5.115, -4.507], [-0.001, 5.111, -3.601], [-2.555, 2.556, -3.61], [-2.555, 5.11, -3.6], [0.006, -0.004, -3.601], [-0.001, 2.558, -3.598], [0.0, 6.387, -2.71], [-2.555, 3.832, -2.71], [-2.555, 6.387, -2.71], [0.0, 1.278, -2.71], [0.0, 3.832, -2.71], [1.278, 3.832, -1.807], [-1.278, 1.278, -1.807], [-1.278, 3.832, -1.807], [-1.278, 6.387, -1.807], [-3.832, 3.832, -1.807], [1.278, 5.11, -0.903], [-1.278, 2.555, -0.903], [-1.278, 5.11, -0.903], [-3.832, 2.555, -0.903], [-3.832, 5.11, -0.903], [-2.555, 5.11, 0.0], [0.0, 0.0, 0.0], [0.0, 2.555, 0.0], [0.0, 5.11, 0.0], [-2.555, 2.555, 0.0], [-2.555, 6.387, 0.903], [0.0, 1.278, 0.903], [0.0, 3.832, 0.903], [0.0, 6.387, 0.903], [-2.555, 3.832, 0.903], [-1.278, 3.832, 1.807], [-1.278, 6.387, 1.807], [-3.832, 3.832, 1.807], [1.278, 3.832, 1.807], [-1.278, 1.278, 1.807], [-1.278, 5.11, 2.71], [-3.832, 2.555, 2.71], [-3.832, 5.11, 2.71], [1.278, 5.11, 2.71], [-1.278, 2.555, 2.71], [0.001, 2.555, 3.596], [0.001, 5.114, 3.604], [-2.548, 2.553, 3.609], [-2.556, 5.115, 3.612], [-0.005, -0.008, 3.603], [0.001, 1.266, 4.487], [0.006, 3.838, 4.507], [-0.014, 6.386, 4.51], [-2.571, 6.387, 4.523], [-2.547, 3.838, 4.52], [-1.271, 1.262, 5.361], [-3.84, 3.806, 5.385], [-1.305, 6.402, 5.409], [-1.242, 3.863, 5.41], [1.256, 3.846, 5.435], [-1.24, 2.564, 6.252], [-3.876, 2.548, 6.309], [1.265, 2.531, 6.308], [-1.263, 5.147, 6.352], [1.257, 5.148, 6.367], [-0.008, 2.282, 7.042], [-2.563, 2.496, 7.09], [-2.516, 5.095, 7.236], [0.006, 5.546, 7.239], [-2.593, 7.603, 7.354], [-2.479, 3.666, 8.092], [-2.663, 6.298, 8.151], [-0.063, 1.36, 8.154], [-1.799, 2.001, 9.273], [-3.556, 4.928, 9.44], [-0.299, 4.54, 9.324], [-1.385, 5.804, 11.483], [1.211, 4.601, 11.546], [-2.724, 3.248, 11.658], [-0.247, 2.038, 11.695], [-4.628, 2.58, 13.764], [-0.787, 3.92, 13.794], [-2.063, 1.34, 13.809], [-3.355, 5.165, 13.578], [-2.738, 3.283, 15.914], [1.137, 4.523, 15.921], [-1.456, 5.815, 15.923], [-0.126, 1.983, 15.918], [-2.086, 1.291, 18.087], [-3.342, 5.195, 18.081], [-4.623, 2.615, 18.11], [-0.807, 3.87, 18.053]]}, "structure_relaxed_in_r2scan": {"lattice_angstrom": [[2.555, 5.11, 0.0], [-5.11, 2.555, 0.0], [-1.424, -0.315, 31.83]], "species": ["Ga", "Ga", "Ga", "Ga", "Ga", "Hf", "Hf", "N", "N", "N", "N", "B", "B", "B", "B", "B", "N", "N", "N", "N", "N", "B", "B", "B", "B", "B", "N", "N", "N", "N", "N", "B", "B", "B", "B", "B", "N", "N", "N", "N", "N", "B", "B", "B", "B", "B", "N", "N", "N", "N", "N", "B", "B", "B", "B", "B", "N", "N", "N", "N", "N", "B", "B", "B", "B", "B", "N", "N", "N", "N", "N", "B", "B", "B", "B", "B", "N", "N", "N", "N", "N", "B", "B", "B", "B", "B", "N", "N", "N", "N", "N", "B", "B", "B", "B", "B", "N", "N", "N", "Hf", "Hf", "Ga", "Ga", "Ga", "Ga", "Ga", "Hf", "Hf", "Ga", "Ga", "Ga", "Ga", "Ga", "Ga", "Hf", "Hf", "Ga", "Ga"], "cartesian_positions_angstrom": [[-1.176, 3.636, -11.835], [-3.833, 4.941, -11.8], [-2.574, 7.441, -11.654], [-2.354, 1.035, -11.657], [-1.435, 6.171, -9.67], [0.437, 3.878, -9.495], [-2.786, 3.657, -9.483], [-1.249, 2.806, -8.216], [-3.808, 2.422, -8.139], [1.237, 5.136, -8.099], [-3.8, 5.051, -8.117], [-2.546, 7.665, -7.339], [-2.533, 2.532, -7.295], [-0.028, 2.551, -7.301], [0.282, 5.129, -7.058], [-2.819, 5.108, -7.064], [-0.006, 1.284, -6.342], [-2.548, 6.368, -6.323], [-2.535, 1.281, -6.318], [-2.566, 3.826, -6.317], [0.002, 3.847, -6.303], [-1.273, 6.379, -5.424], [-1.278, 3.843, -5.421], [-3.861, 3.825, -5.418], [-1.247, 1.288, -5.416], [1.278, 3.832, -5.384], [-3.839, 2.551, -4.517], [-1.275, 2.56, -4.509], [-1.273, 5.11, -4.508], [1.276, 2.553, -4.506], [1.282, 5.114, -4.508], [0.003, 5.112, -3.605], [-2.558, 2.555, -3.612], [-2.553, 5.109, -3.605], [-0.004, -0.002, -3.607], [0.003, 2.557, -3.606], [0.0, 6.387, -2.71], [-2.555, 3.832, -2.71], [-2.555, 6.387, -2.71], [0.0, 1.278, -2.71], [0.0, 3.832, -2.71], [1.278, 3.832, -1.807], [-1.278, 1.278, -1.807], [-1.278, 3.832, -1.807], [-1.278, 6.387, -1.807], [-3.832, 3.832, -1.807], [1.278, 5.11, -0.903], [-1.278, 2.555, -0.903], [-1.278, 5.11, -0.903], [-3.832, 2.555, -0.903], [-3.832, 5.11, -0.903], [-2.555, 5.11, 0.0], [0.0, 0.0, 0.0], [0.0, 2.555, 0.0], [0.0, 5.11, 0.0], [-2.555, 2.555, 0.0], [-2.555, 6.387, 0.903], [0.0, 1.278, 0.903], [0.0, 3.832, 0.903], [0.0, 6.387, 0.903], [-2.555, 3.832, 0.903], [-1.278, 3.832, 1.807], [-1.278, 6.387, 1.807], [-3.832, 3.832, 1.807], [1.278, 3.832, 1.807], [-1.278, 1.278, 1.807], [-1.278, 5.11, 2.71], [-3.832, 2.555, 2.71], [-3.832, 5.11, 2.71], [1.278, 5.11, 2.71], [-1.278, 2.555, 2.71], [0.002, 2.547, 3.609], [0.001, 5.112, 3.612], [-2.551, 2.553, 3.614], [-2.562, 5.106, 3.619], [-0.002, -0.016, 3.606], [0.004, 1.255, 4.492], [0.009, 3.836, 4.507], [-0.003, 6.385, 4.509], [-2.569, 6.379, 4.52], [-2.555, 3.832, 4.52], [-1.266, 1.247, 5.388], [-3.84, 3.798, 5.407], [-1.303, 6.398, 5.415], [-1.245, 3.852, 5.41], [1.256, 3.835, 5.445], [-1.246, 2.564, 6.248], [-3.864, 2.534, 6.313], [1.267, 2.525, 6.313], [-1.254, 5.135, 6.343], [1.263, 5.118, 6.376], [-0.015, 2.292, 7.053], [-2.556, 2.486, 7.094], [-2.51, 5.087, 7.231], [0.006, 5.485, 7.242], [-2.584, 7.591, 7.368], [-2.473, 3.642, 8.101], [-2.642, 6.28, 8.155], [-0.058, 1.349, 8.152], [-1.829, 1.96, 9.274], [-3.577, 4.907, 9.413], [-0.28, 4.48, 9.321], [-1.268, 5.859, 11.516], [1.286, 4.494, 11.554], [-2.605, 3.335, 11.639], [-0.165, 1.999, 11.681], [-4.538, 2.574, 13.721], [-0.71, 3.979, 13.743], [-1.953, 1.375, 13.606], [-3.306, 5.168, 13.582], [-2.647, 3.289, 15.827], [1.211, 4.608, 15.814], [-1.388, 5.878, 15.829], [-0.059, 2.003, 15.834], [-2.063, 1.308, 17.923], [-3.257, 5.279, 17.946], [-4.57, 2.678, 18.275], [-0.761, 3.884, 18.027]]}}, {"contact_face": "(101)", "contact_strains_percent": [6.9, -3.2], "area_angstrom2": 39.2, "formula": "B53Ga23Hf8N53", "electron_barrier_eV": 2.77, "hole_barrier_eV": 3.01, "interface_energy_J_per_m2": 4.03, "rough_electron_barriers_at_the_semiconductors_upper_and_lower_faces_from_the_field_in_its_middle_eV": [2.29, 3.25], "k_mesh": [6, 4, 1], "largest_force_eV_per_angstrom": 0.38, "relaxation_settled": false, "thickest_mixed_layer_angstrom": 0.4, "contact_atoms": 31, "contact_atoms_over_3.6_angstrom_from_the_semiconductors": 19, "structure_from_the_learned_potential": {"lattice_angstrom": [[-5.11, 0.0, 0.0], [-2.555, -7.665, 0.0], [2.204, 2.324, 30.573]], "species": ["Ga", "Ga", "Ga", "Ga", "Hf", "Ga", "Hf", "Ga", "N", "N", "N", "B", "B", "B", "B", "B", "B", "N", "N", "N", "N", "N", "N", "B", "B", "B", "B", "B", "B", "N", "N", "N", "N", "N", "N", "B", "B", "B", "B", "B", "B", "N", "N", "N", "N", "N", "N", "B", "B", "B", "B", "B", "B", "N", "N", "N", "N", "N", "N", "B", "B", "B", "B", "B", "B", "N", "N", "N", "N", "N", "N", "B", "B", "B", "B", "B", "B", "N", "N", "N", "N", "N", "N", "B", "B", "B", "B", "B", "B", "N", "N", "N", "N", "N", "N", "B", "B", "B", "B", "B", "B", "N", "N", "N", "N", "N", "N", "B", "B", "B", "B", "B", "Ga", "N", "N", "Ga", "Ga", "Hf", "Hf", "Ga", "Ga", "Ga", "Ga", "Ga", "Ga", "Hf", "Hf", "Ga", "Ga", "Ga", "Ga", "Ga", "Ga", "Hf", "Hf", "Ga", "Ga"], "cartesian_positions_angstrom": [[-5.932, -3.555, -11.587], [-7.528, -7.228, -11.551], [-2.443, -0.786, -10.87], [-3.666, -4.72, -10.858], [-6.366, -5.663, -9.475], [-2.191, -2.898, -9.33], [-4.954, -1.213, -9.35], [-3.826, -5.588, -8.582], [-6.402, -7.5, -8.146], [-3.863, -2.581, -8.123], [-3.774, -7.591, -8.104], [-5.096, -7.653, -7.326], [-2.539, -7.586, -7.222], [-5.45, -5.133, -7.184], [-2.218, -5.124, -7.17], [-2.726, -2.556, -7.147], [-4.972, -2.581, -7.141], [-2.551, -1.276, -6.348], [-5.152, -3.84, -6.33], [-2.542, -3.831, -6.322], [-5.114, -1.275, -6.322], [-5.12, -6.392, -6.296], [-2.522, -6.378, -6.261], [-1.281, -1.274, -5.422], [-3.83, -6.366, -5.412], [-3.836, -3.861, -5.408], [-3.83, -1.27, -5.402], [-1.286, -3.814, -5.38], [-6.372, -6.4, -5.368], [-3.833, -2.562, -4.523], [-3.824, -7.665, -4.518], [-3.837, -5.107, -4.504], [-1.283, -2.541, -4.504], [-3.828, -0.01, -4.492], [-6.386, -5.106, -4.492], [-5.11, -5.106, -3.598], [-5.11, -2.55, -3.605], [-2.556, -5.109, -3.6], [-2.559, -2.553, -3.604], [-2.544, -0.005, -3.603], [0.002, -0.005, -3.598], [-5.11, -3.832, -2.71], [-5.11, -1.278, -2.71], [-2.555, -3.832, -2.71], [-2.555, -1.278, -2.71], [-5.11, -6.387, -2.71], [-2.555, -6.387, -2.71], [-3.832, -6.387, -1.807], [-3.832, -3.832, -1.807], [-6.387, -6.387, -1.807], [-1.278, -3.832, -1.807], [-1.278, -1.278, -1.807], [-3.832, -1.278, -1.807], [-3.832, -5.11, -0.903], [-3.832, -2.555, -0.903], [-6.387, -5.11, -0.903], [-1.278, -2.555, -0.903], [-1.278, 0.0, -0.903], [-3.832, 0.0, -0.903], [0.0, 0.0, 0.0], [-2.555, -5.11, 0.0], [-2.555, 0.0, 0.0], [-5.11, -5.11, 0.0], [-5.11, -2.555, 0.0], [-2.555, -2.555, 0.0], [-2.555, -6.387, 0.903], [-2.555, -3.832, 0.903], [-5.11, -6.387, 0.903], [-5.11, -3.832, 0.903], [-5.11, -1.278, 0.903], [-2.555, -1.278, 0.903], [-3.832, -1.278, 1.807], [-6.387, -6.387, 1.807], [-1.278, -1.278, 1.807], [-3.832, -6.387, 1.807], [-3.832, -3.832, 1.807], [-1.278, -3.832, 1.807], [-3.832, 0.0, 2.71], [-6.387, -5.11, 2.71], [-1.278, 0.0, 2.71], [-3.832, -5.11, 2.71], [-3.832, -2.555, 2.71], [-1.278, -2.555, 2.71], [-2.556, -2.569, 3.604], [-2.556, 0.01, 3.586], [-5.108, -2.564, 3.607], [0.002, 0.01, 3.599], [-2.556, -5.1, 3.612], [-5.107, -5.107, 3.61], [-5.11, -6.394, 4.494], [-2.554, -1.288, 4.487], [-2.551, -6.377, 4.518], [-5.106, -1.283, 4.518], [-5.11, -3.823, 4.537], [-2.55, -3.829, 4.544], [-1.302, -1.228, 5.358], [-3.803, -1.234, 5.362], [-3.833, -6.388, 5.393], [-6.38, -6.396, 5.397], [-6.388, -3.859, 5.45], [-3.825, -3.858, 5.437], [-3.871, -7.663, 6.285], [-3.798, -0.005, 6.297], [-3.867, -5.114, 6.308], [-6.332, -5.128, 6.325], [-1.283, -2.576, 6.403], [-3.824, -2.578, 6.391], [-5.109, -2.055, 6.995], [-5.092, -5.395, 7.029], [-5.12, -0.302, 7.104], [-2.556, -2.279, 7.166], [-5.115, -7.642, 7.302], [-2.526, -5.64, 7.791], [-5.084, -6.334, 8.12], [-2.566, -1.243, 8.155], [-0.283, -0.464, 9.296], [-1.918, -4.357, 9.827], [-4.393, -5.686, 10.023], [-2.905, -1.688, 10.154], [-5.471, -2.66, 10.848], [-6.84, -6.647, 11.135], [-1.674, -0.045, 11.94], [-3.352, -3.815, 12.026], [-4.235, -1.146, 12.884], [-5.569, -5.065, 12.832], [-1.652, -2.283, 13.649], [-2.931, -6.086, 13.728], [-5.452, -7.184, 14.579], [-4.179, -3.32, 14.628], [-0.38, -0.602, 15.486], [-1.552, -4.456, 15.442], [-2.871, -1.7, 16.285], [-4.151, -5.538, 16.357], [-5.382, -2.773, 17.222], [-6.654, -6.644, 17.219], [-1.497, -0.073, 18.106], [-2.829, -3.939, 18.044]]}, "structure_relaxed_in_r2scan": {"lattice_angstrom": [[-5.11, 0.0, 0.0], [-2.555, -7.665, 0.0], [2.093, 2.528, 30.661]], "species": ["Ga", "Ga", "Ga", "Ga", "Hf", "Ga", "Hf", "Ga", "N", "N", "N", "B", "B", "B", "B", "B", "B", "N", "N", "N", "N", "N", "N", "B", "B", "B", "B", "B", "B", "N", "N", "N", "N", "N", "N", "B", "B", "B", "B", "B", "B", "N", "N", "N", "N", "N", "N", "B", "B", "B", "B", "B", "B", "N", "N", "N", "N", "N", "N", "B", "B", "B", "B", "B", "B", "N", "N", "N", "N", "N", "N", "B", "B", "B", "B", "B", "B", "N", "N", "N", "N", "N", "N", "B", "B", "B", "B", "B", "B", "N", "N", "N", "N", "N", "N", "B", "B", "B", "B", "B", "B", "N", "N", "N", "N", "N", "N", "B", "B", "B", "B", "B", "Ga", "N", "N", "Ga", "Ga", "Hf", "Hf", "Ga", "Ga", "Ga", "Ga", "Ga", "Ga", "Hf", "Hf", "Ga", "Ga", "Ga", "Ga", "Ga", "Ga", "Hf", "Hf", "Ga", "Ga"], "cartesian_positions_angstrom": [[-6.005, -3.539, -11.614], [-7.726, -7.167, -11.547], [-2.471, -0.789, -10.969], [-3.701, -4.699, -10.937], [-6.378, -5.677, -9.509], [-2.275, -2.847, -9.388], [-4.97, -1.175, -9.359], [-3.821, -5.612, -8.635], [-6.404, -7.5, -8.16], [-3.884, -2.572, -8.134], [-3.773, -7.598, -8.117], [-5.094, -7.655, -7.343], [-2.539, -7.579, -7.227], [-5.41, -5.14, -7.198], [-2.248, -5.128, -7.193], [-2.69, -2.555, -7.178], [-4.966, -2.586, -7.136], [-2.556, -1.281, -6.362], [-5.139, -3.845, -6.34], [-2.548, -3.836, -6.344], [-5.108, -1.283, -6.33], [-5.122, -6.393, -6.311], [-2.524, -6.37, -6.272], [-1.28, -1.271, -5.442], [-3.832, -6.379, -5.434], [-3.832, -3.866, -5.423], [-3.827, -1.271, -5.419], [-1.287, -3.814, -5.409], [-6.372, -6.401, -5.391], [-3.833, -2.565, -4.528], [-3.829, -7.668, -4.517], [-3.841, -5.114, -4.515], [-1.284, -2.546, -4.515], [-3.83, -0.008, -4.497], [-6.387, -5.102, -4.503], [-5.114, -5.105, -3.609], [-5.112, -2.555, -3.616], [-2.557, -5.108, -3.613], [-2.559, -2.556, -3.614], [-2.549, -0.003, -3.611], [-0.001, -0.003, -3.609], [-5.11, -3.832, -2.71], [-5.11, -1.278, -2.71], [-2.555, -3.832, -2.71], [-2.555, -1.278, -2.71], [-5.11, -6.387, -2.71], [-2.555, -6.387, -2.71], [-3.832, -6.387, -1.807], [-3.832, -3.832, -1.807], [-6.387, -6.387, -1.807], [-1.278, -3.832, -1.807], [-1.278, -1.278, -1.807], [-3.832, -1.278, -1.807], [-3.832, -5.11, -0.903], [-3.832, -2.555, -0.903], [-6.387, -5.11, -0.903], [-1.278, -2.555, -0.903], [-1.278, 0.0, -0.903], [-3.832, 0.0, -0.903], [0.0, 0.0, 0.0], [-2.555, -5.11, 0.0], [-2.555, 0.0, 0.0], [-5.11, -5.11, 0.0], [-5.11, -2.555, 0.0], [-2.555, -2.555, 0.0], [-2.555, -6.387, 0.903], [-2.555, -3.832, 0.903], [-5.11, -6.387, 0.903], [-5.11, -3.832, 0.903], [-5.11, -1.278, 0.903], [-2.555, -1.278, 0.903], [-3.832, -1.278, 1.807], [-6.387, -6.387, 1.807], [-1.278, -1.278, 1.807], [-3.832, -6.387, 1.807], [-3.832, -3.832, 1.807], [-1.278, -3.832, 1.807], [-3.832, 0.0, 2.71], [-6.387, -5.11, 2.71], [-1.278, 0.0, 2.71], [-3.832, -5.11, 2.71], [-3.832, -2.555, 2.71], [-1.278, -2.555, 2.71], [-2.555, -2.563, 3.612], [-2.556, 0.012, 3.598], [-5.11, -2.562, 3.608], [0.001, 0.017, 3.602], [-2.554, -5.101, 3.618], [-5.111, -5.105, 3.613], [-5.108, -6.391, 4.503], [-2.554, -1.284, 4.503], [-2.556, -6.377, 4.516], [-5.111, -1.275, 4.498], [-5.11, -3.817, 4.532], [-2.551, -3.827, 4.548], [-1.296, -1.228, 5.382], [-3.816, -1.231, 5.38], [-3.829, -6.387, 5.416], [-6.389, -6.392, 5.413], [-6.382, -3.844, 5.46], [-3.832, -3.836, 5.453], [-3.847, -7.665, 6.294], [-3.816, -0.002, 6.299], [-3.867, -5.097, 6.312], [-6.343, -5.113, 6.316], [-1.282, -2.556, 6.395], [-3.829, -2.547, 6.386], [-5.114, -2.042, 7.001], [-5.101, -5.349, 7.029], [-5.116, -0.307, 7.146], [-2.556, -2.287, 7.207], [-5.116, -7.616, 7.303], [-2.539, -5.588, 7.771], [-5.084, -6.294, 8.098], [-2.574, -1.205, 8.132], [-0.291, -0.43, 9.354], [-1.933, -4.229, 9.662], [-4.456, -5.57, 9.974], [-2.932, -1.638, 10.105], [-5.501, -2.626, 10.93], [-6.909, -6.448, 11.128], [-1.794, 0.092, 11.881], [-3.242, -3.794, 11.9], [-4.294, -1.031, 12.903], [-5.594, -4.864, 12.865], [-1.731, -2.146, 13.581], [-3.017, -5.953, 13.681], [-5.561, -7.006, 14.546], [-4.288, -3.17, 14.57], [-0.505, -0.448, 15.458], [-1.722, -4.283, 15.453], [-2.987, -1.554, 16.26], [-4.279, -5.391, 16.312], [-5.514, -2.612, 17.207], [-6.765, -6.489, 17.205], [-1.634, 0.14, 18.05], [-2.99, -3.736, 17.981]]}}], "notes_on_the_results": {"notes": ["the relaxation of cell 2 stopped before it had settled, so those values aren't a fully relaxed interface's", "the search could add or remove atoms at the chemical potentials given, as if from a reservoir, and the interface energy includes what that gained; had the two crystals been their only source, with pure elements left over, the same cells would give 4.18 J/m², or less if those elements reacted in turn"]}, "run_times": ["structure search with the learned potential PET-MAD, 4 runs (91 to 137 atoms): 503 to 1,120 s each on 16 vCPUs (AMD EPYC).", "r²SCAN relaxation in our DFT code, 2 runs (118 to 137 atoms): 145 to 712 s each on 16 vCPUs (Intel Xeon).", "r²SCAN single point in our DFT code (118 atoms): 435 s on 16 vCPUs (Intel Xeon).", "r²SCAN single point in our DFT code (137 atoms): 218 s on 16 vCPUs (Intel Xeon)."]}